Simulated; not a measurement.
{"what": "Modifying a surface, as before an etch: O replaced by 2 F, on bare wurtzite ZnO(10-10)", "coverage": "12 exchanges in the cell, which is 8.9 per nm², or 3/2 for each (1×1) cell of the unreconstructed face", "series": "The coverage changes, through 1, 2, 4, 6, 8 and 12 in the cell.", "method": "Plane-wave PAW DFT in our DFT code, with a smooth cutoff centred on 570 eV, a Γ-centred 2×2 mesh, a dipole correction, and Gaussian smearing of 0.02 eV, extrapolated to zero. Slabs and gases were relaxed in r²SCAN+rVV10. RPBE, rev-vdW-DF2 and HSE06 are single points on the r²SCAN+rVV10 structures and lattice, and of those only rev-vdW-DF2 has dispersion. The cell keeps the untreated lattice, so a modified layer can be strained. Energies have no zero-point, thermal or spin–orbit terms, and none is a barrier. Each slab's energy had a search for lower electronic states, spin-polarised ones included (a lighter one in HSE06). Each gas is the lowest of a few shapes, in each functional's own lowest spin, which needn't be the measured ground state.", "starting_surface": "Zn₆₄O₆₄, over 134.1 Å². The slab was cut from the bulk crystal, with 4 bilayers, of which the lowest 2 are held. Its back is bare and relaxed.", "search": "Basin hopping with short anneals, on the learned potentials PET-MAD-XS and PET-MAD-S (1.6), which have no spin, tried 23,348 structures, with the added atoms on the surface, in its bonds and beneath it. From the lowest, 200 more were tried on another learned potential. The lowest structures from other starting surfaces were also tried here, first on a learned potential. The surface's own atoms could move, but none was added or lost beyond the exchange, which fixes only the net composition. A structure didn't count if a molecule had come off, if two like added atoms had bonded, if one lay among the held atoms, or if it stood over 6 Å above the starting top. DFT calculated 19 of them and relaxed 11, with PET-MAD-S choosing the optimiser's steps. The lowest in this cell needn't be the real surface's form, nor one that it can reach.", "known_errors": "This surface's values haven't been checked against measurements. On elemental metals, r²SCAN+rVV10 overbound 14 measured adatoms by a mean 12% of their bonds (0.41 eV), and RPBE erred by 5%. Against nine measured enthalpies of reactions among main-group gases, the bare electronic energies were off by a mean 2% (0.16 eV) in r²SCAN+rVV10, 8% in RPBE, 5% in rev-vdW-DF2 and 2% in HSE06. Against four of tungsten's fluorides, which also lack spin–orbit coupling, r²SCAN+rVV10 overbound by a mean 7% (0.9 eV). Removal energies haven't been checked against measurements, and aren't etch rates. They can jump by several eV between coverages, with how well the hole heals. Of about 1,600 whose remaining atoms another calculation also reached, a fifth were over 10% lower with the rest in its lowest known form. RPBE's removal energies can be far below the others'. In one test each on Si, TiN and HfO₂, relaxing the slabs in RPBE at its own volume raised them by 1, 5 and 19% (up to 0.65 eV), which closed under a fifth of that difference. A second search, twice as hard and from another seed, ended over 0.05 eV a cell above or below the first in 3 of 78 plain overlayers, and in 33 of 76 rebuilt layers. Those 33 differed by a median 3% of the mean reaction energy (0.04 eV), and four by over 10%. On the same structures and one k-point, VASP differed from our DFT code by a mean 0.7% in both 173 reaction energies (0.01 eV) and 100 removal energies (0.03 eV). Lower structures can still have been missed. A rebuilt layer's shift of levels depends on the structure that its search ended in, which all the methods share. In 76 such layers a second search moved it by a mean 22% (0.24 eV) in r²SCAN+rVV10, and by up to 2 eV, with a change of sign. It moved 78 plain overlayers' shifts by a mean 4%, and seven of those by 0.05 to 0.5 eV.", "lowest_structure_in_r²SCAN+rVV10": "Back bonds broken in the cell, besides those of the atoms that were exchanged: 0. Added atoms that lie beneath a neighbour: 16. Atoms other than H, N, O, S and halogens that lie over 1.2 Å from the starting places that they best match: 4 Zn (up to 1.6 Å). New bonds among the surface's own atoms: 4 Zn–O.", "reaction_energies_eV (negative is downhill)": [{"reaction": "O(surface) + 2 HF(g) → 2 F(surface) + H₂O(g)", "mean_from_the_starting_surface": {"r²SCAN+rVV10": -1.59, "RPBE": -1.08, "rev-vdW-DF2": -1.27, "HSE06": -1.38}, "methods_on_its_sign": "they agree", "mean_from_8_to_12_in_the_cell": {"r²SCAN+rVV10": -1.29, "RPBE": -0.27, "rev-vdW-DF2": -0.82, "HSE06": -0.75}}, {"reaction": "O(surface) + F₂(g) → 2 F(surface) + 1/2 O₂(g)", "mean_from_the_starting_surface": {"r²SCAN+rVV10": -4.73, "RPBE": -4.12, "rev-vdW-DF2": -4.27, "HSE06": -4.58}, "methods_on_its_sign": "they agree"}], "taking_off_an_atom": {"about": "The energy to take one atom of the surface into the gas, alone or with ligands from within 5 Å. PET-MAD-S ranked up to 12 unlike atoms that have enough within that reach, mostly with only their own and the nearest others, and DFT relaxed what the easiest of those left behind. That had no further search, so each value is an upper bound on its reaction's energy in this cell. A lone atom was taken from a modified site. Bonds and moves are net changes, since a like atom can drop into the hole. Only these products were tried.", "from_this_surface": [{"leaves_as": "ZnF₂(g)", "its_unpaired_electrons_in_r²SCAN+rVV10": 0, "energy_eV": {"r²SCAN+rVV10": 3.76, "RPBE": 2.16, "rev-vdW-DF2": 3.07, "HSE06": 3.04}, "methods_on_the_sign": "they agree", "bonds_cut": {"Zn–F": 5, "Zn–O": 1}, "net_bonds_gained_by_the_rest": {"Zn–F": -2}, "its_ligands": "It had 2 of its 2 ligands already.", "atoms_tried": 3, "largest_move_of_the_rest_Å": 0.38}]}, "the_modified_layer": {"about": "All in r²SCAN+rVV10, as means over each group. For the surface's own atoms, two numbers are the values before and after the modification. Bonds are judged by distance. A back bond joins two of the starting surface's atoms, other than H and terminal groups, and counts as broken once it's 25% longer or another atom has gone into it. ICOHP (more negative for a stronger covalent bond, and not a bond energy) and the bond order ICOBI come from our DFT code's own, still provisional projection, and compare only between bonds of the same elements. Bader's charges are left out where their basins are in doubt. Löwdin's depend on the projection, and show only trends.", "added_atoms": [{"atoms": "8 F, bonded to 4 Zn, with at least one of those over 0.6 Å above it", "height_over_those_Å": -0.42, "Bader_charge_e": -0.79, "Löwdin_charge_e": -0.73, "F–Zn": {"length_Å": 2.187, "range_Å": [1.95, 2.36], "ICOHP_eV": -0.87, "ICOBI": 0.09}}, {"atoms": "8 F, bonded to 2 Zn", "height_over_those_Å": 0.98, "Bader_charge_e": -0.74, "Löwdin_charge_e": -0.72, "F–Zn": {"length_Å": 1.909, "ICOHP_eV": -1.75, "ICOBI": 0.19}}, {"atoms": "8 F, bonded to 3 Zn, with at least one of those over 0.6 Å above it", "height_over_those_Å": 0.0, "Bader_charge_e": -0.76, "Löwdin_charge_e": -0.72, "F–Zn": {"length_Å": 2.096, "range_Å": [2.03, 2.18], "ICOHP_eV": -1.13, "ICOBI": 0.13}}], "lowest_and_highest_added_atom_over_the_starting_top_Å": [-1.17, 1.59], "mean_distance_to_the_nearest_like_added_atom_Å": {"F": 2.57}, "the_surface's_atoms": [{"atoms": "8 Zn, bonded to 1 F of the added atoms", "rise_Å": -0.03, "Bader_charge_e": [1.28, 1.33], "change_of_Löwdin_charge_e": 0.03, "back_bonds_an_atom": {"before": 4.0, "kept": 3.0, "lost_in_the_exchange": 1.0}, "kept_back_bonds": {"to": "O", "length_Å": [1.953, 1.945], "ICOHP_eV": [-2.14, -2.14], "ICOBI": [0.267, 0.269]}}, {"atoms": "4 Zn, bonded to 2 F of the added atoms", "rise_Å": -0.19, "Bader_charge_e": [1.29, 1.33], "change_of_Löwdin_charge_e": 0.0, "back_bonds_an_atom": {"before": 4.0, "kept": 3.0, "lost_in_the_exchange": 1.0}, "kept_back_bonds": {"to": "O", "length_Å": [1.954, 1.928], "ICOHP_eV": [-2.15, -2.25], "ICOBI": [0.269, 0.275]}}, {"atoms": "4 Zn, bonded to 4 F of the added atoms", "rise_Å": 0.22, "Bader_charge_e": [1.29, 1.47], "change_of_Löwdin_charge_e": 0.08, "back_bonds_an_atom": {"before": 4.0, "kept": 1.0, "lost_in_the_exchange": 3.0}, "kept_back_bonds": {"to": "O", "length_Å": [2.05, 2.018], "ICOHP_eV": [-1.61, -1.79], "ICOBI": [0.201, 0.239]}}, {"atoms": "8 Zn, bonded to 5 F of the added atoms", "rise_Å": 0.91, "Bader_charge_e": [1.24, 1.48], "change_of_Löwdin_charge_e": 0.12, "back_bonds_an_atom": {"before": 3.0, "kept": 0.5, "lost_in_the_exchange": 2.5, "new": {"O": 0.5}}, "kept_back_bonds": {"to": "O", "length_Å": [1.841, 2.035], "ICOHP_eV": [-2.85, -1.74], "ICOBI": [0.409, 0.236]}}], "broken_back_bonds_in_the_cell": 0}, "levels_eV": {"about": "The edges are the highest filled and lowest empty levels on the mesh, from the vacuum over the top face. The whole slab's are often states of its untreated back. They are a thin slab's, which may be surface states, and aren't the bulk's ionisation energy or electron affinity.", "edges": {"r²SCAN+rVV10": {"before": {"whole_slab": [-5.91, -4.65]}, "after": {"whole_slab": [-7.7, -6.31]}}, "HSE06": {"before": {"whole_slab": [-6.7, -4.17]}, "after": {"whole_slab": [-8.65, -5.96]}}}, "rise_of_the_vacuum_level_over_the_held_atoms'_potential": {"r²SCAN+rVV10": 1.77, "RPBE": 1.72, "rev-vdW-DF2": 1.67, "HSE06": 1.92}}, "other_structures": {"others_that_r²SCAN+rVV10_relaxed_to_within_0.01_to_0.2_eV_a_cell": 0, "some_with_other_sites_or_bonds (which needn't be the next lowest)": [{"r²SCAN+rVV10_energy_above_this_one_eV_a_cell": 0.0, "added_atoms": "10 F bonded to 3 Zn, with at least one of those over 0.6 Å above it; 8 F bonded to 2 Zn; 6 F bonded to 4 Zn, with at least one of those over 0.6 Å above it. Broken bonds of the surface's own: 0. New ones: 4."}, {"r²SCAN+rVV10_energy_above_this_one_eV_a_cell": 1.54, "added_atoms": "24 F bonded to 2 Zn. Broken bonds of the surface's own: 0. New ones: 4."}]}, "structure": {"about": "Relaxed in r²SCAN+rVV10, in Cartesian Å, and without its 64 deepest atoms.", "cell": [[12.903, 0.0, 0.0], [0.0, 10.392, 0.0], [0.0, 0.0, 29.0]], "added": ["F 0.00 2.48 12.91", "F 6.45 2.48 12.91", "F 9.67 2.48 12.91", "F 3.22 2.48 12.91", "F 6.45 7.00 12.82", "F 3.23 7.00 12.82", "F 9.68 7.00 12.82", "F 12.90 6.99 12.82", "F 1.61 0.69 11.21", "F 8.06 0.68 11.21", "F 4.84 0.69 11.20", "F 11.29 0.70 11.20", "F 11.29 8.66 11.03", "F 4.84 8.65 11.02", "F 1.61 8.65 11.02", "F 8.06 8.64 11.02", "F 6.46 2.52 10.27", "F 9.67 2.52 10.27", "F 3.22 2.52 10.27", "F 0.01 2.52 10.27", "F 12.90 6.76 10.15", "F 9.69 6.76 10.15", "F 3.23 6.76 10.15", "F 6.44 6.76 10.14"], "others": ["Zn 11.29 2.75 11.92", "Zn 4.84 2.75 11.92", "Zn 1.61 2.75 11.92", "Zn 8.06 2.75 11.92", "Zn 8.06 6.66 11.86", "Zn 1.61 6.66 11.86", "Zn 4.84 6.66 11.85", "Zn 11.29 6.66 11.85", "O 11.29 4.70 11.35", "O 4.84 4.70 11.35", "O 8.06 4.70 11.35", "O 1.61 4.70 11.35", "Zn 6.45 9.94 10.72", "Zn 0.00 9.95 10.72", "Zn 9.68 9.95 10.72", "Zn 3.23 9.95 10.72", "Zn 3.23 4.69 10.31", "Zn 6.45 4.69 10.31", "Zn 12.90 4.69 10.31", "Zn 9.68 4.69 10.31", "O 9.68 9.74 8.72", "O 0.00 9.74 8.71", "O 3.23 9.74 8.71", "O 6.45 9.74 8.71", "Zn 0.00 7.80 8.50", "Zn 3.23 7.80 8.50", "Zn 9.68 7.80 8.50", "Zn 6.45 7.80 8.50", "O 3.23 4.50 8.37", "O 6.45 4.50 8.37", "O 9.68 4.50 8.37", "O 0.00 4.50 8.37", "Zn 6.45 2.55 8.31", "Zn 3.23 2.55 8.31", "Zn 9.68 2.55 8.31", "Zn 0.00 2.55 8.31", "Zn 8.06 10.28 7.70", "Zn 4.84 10.28 7.70", "Zn 1.61 10.28 7.70", "Zn 11.29 10.28 7.70", "Zn 4.84 5.24 7.60", "Zn 1.61 5.24 7.60", "Zn 8.06 5.24 7.60", "Zn 11.29 5.24 7.60", "O 1.61 7.20 7.57", "O 8.07 7.20 7.57", "O 11.29 7.20 7.57", "O 4.84 7.20 7.57", "O 11.29 1.84 7.53", "O 4.84 1.84 7.53", "O 1.61 1.84 7.53", "O 8.07 1.84 7.53"]}, "run_times": ["r²SCAN+rVV10 relaxation of the starting surface in our DFT code, with other functionals' single points (128 atoms): 846 s on 16 vCPUs (AMD EPYC).", "r²SCAN+rVV10 relaxations of a gas in our DFT code, with other functionals' single points, 5 runs (2 to 3 atoms): 143 to 1,851 s each on 8 vCPUs (AMD EPYC, Intel Xeon).", "relaxations with the treatment undone, on the learned potential PET-MAD-S (1.6): 155 s on 16 vCPUs (AMD EPYC).", "HSE06 single points in our DFT code, from r²SCAN+rVV10's states, 2 runs (128 to 140 atoms): 46 to 85 s each on one H200.", "basin hopping on the learned potentials PET-MAD-XS and PET-MAD-S (1.6), 2 runs (140 atoms): 6,200 to 7,808 s each on 16 vCPUs (AMD EPYC, Intel Xeon).", "random changes to structures, with no calculation: 8 s on 4 vCPUs (Intel Xeon).", "relaxations with a learned potential, and not DFT, 2 runs (140 atoms): 1 to 30 s each on one shared H100.", "r²SCAN+rVV10 relaxations of a coverage's candidates in our DFT code, with other functionals' single points (140 atoms): 2,819 s on 16 vCPUs (AMD EPYC).", "r²SCAN+rVV10 relaxations of the surfaces that products leave behind, in our DFT code, with other functionals' single points (137 atoms): 796 s on 16 vCPUs (AMD EPYC)."]}